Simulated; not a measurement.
{"formula": "Sr3SbBO3", "space_group": "P6_3/mmc", "property": "band gap under pressure", "method": {"name": "r²SCAN, from cells of slightly less and more volume with the shape and atoms relaxed, at 0 K", "program": "dft", "known_error": "In our tests of r²SCAN on nine mostly stiff crystals without moments, the gap's dE/d ln V was on average 1.0 eV from the measured one and its dE/dP 7 meV per GPa, though a soft crystal's error per GPa can be many times that."}, "notes": ["The slopes leave out spin–orbit coupling, which can change them.", "The remaining notes are on the crystal's structure and ground state.", "The gap in r²SCAN is typically 20 to 30% too narrow, by our tests.", "With spin–orbit coupling a gap in r²SCAN is usually too narrow, so it needn't be nearer the real one than the gap without."], "caution": "Some of these results are doubtful; see the notes after them.", "structure": {"cell": {"a": 5.344, "c": 13.673}, "sites": [["Sr", "2b", 0, 0, 0.25], ["Sr", "4f", "1/3", "2/3", 0.6112], ["Sb", "2a", 0, 0, 0], ["B", "2c", "1/3", "2/3", 0.25], ["O", "6h", 0.4829, 0.9658, 0.25]], "relaxed_in": "r²SCAN", "starting_structure": "a calculated one, made by putting other elements into a structure from the Materials Project or the Crystallography Open Database and relaxing it with the learned potential PET-OMat"}, "values": {"gap_slope_with_pressure_meV_per_GPa": 27.8, "gap_slope_with_log_volume_eV": -1.56, "least_direct_gap_slope_with_log_volume_eV": -0.8, "hydrostatic_bulk_modulus_GPa": 56.1}, "ground_state": {"method": "r²SCAN", "program": "dft", "energy_above_hull_meV_per_atom": 0, "band_gap_eV": 2.59, "band_gap_with_spin_orbit_eV": 2.44, "magnetic_order": "none"}, "notes_on_the_results": {"notes": ["With 2% less and more volume (steps of 0.02 in ln V), and the shape and atoms relaxed, the pressure changes by +1.17 and −1.08 GPa, which is a bulk modulus of 56.1 GPa. Each 1% of volume changes a by 0.26% and c by 0.49%.", "The r²SCAN gap changes by +31 meV when squeezed and by −31 meV when stretched, so dE/d ln V is −1.56 eV and dE/dP is 27.8 meV per GPa.", "The least direct gap changes by +16 meV when squeezed and by −16 meV when stretched, so its dE/d ln V is −0.80 eV and its dE/dP is 14.3 meV per GPa.", "A slope of under 1 eV in the volume is within the method's error, so even its sign is unsure."]}, "run_times": {"this_property": ["r²SCAN relaxation in a fixed cell, 5 runs (16 atoms, 147 k-points): from 6 s (1 step) to 14 s (4 steps) on 16 vCPUs (AMD EPYC), summing to 52 s.", "r²SCAN single point with band energies, 3 runs (16 atoms, 50 k-points, bands at 27 k-points): 15 to 18 s each on 4 vCPUs (AMD EPYC), summing to 49 s.", "Together these used 17 vCPU-minutes."]}}